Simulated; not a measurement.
{"formula": "CaHfS3", "space_group": "Pnma", "property": "electronic permittivity and Born charges", "method": {"name": "HSE06 perturbation theory, with the ions held, on the structure from r²SCAN", "program": "dft", "known_error": "In our tests of HSE06 on 19 crystals without moments, the electronic permittivity was typically 2% from the measured one, and at worst 35% too low."}, "notes": ["Those differ slightly, which adds to the error of any difference between the runs, and can by itself fail a check.", "The indices and the reflectance, at normal incidence, hold well below the gap and above the vibrations, and the polarisability is by Clausius and Mossotti's relation. A single permittivity is a mean over directions, and the single index and the reflectance follow from the mean electronic permittivity. The principal indices are listed lowest first, and the birefringence is their spread.", "Tensors have x along a and y in the plane of a and b, and a Born tensor is that of the atom at its site's listed position, with a row for each direction of the field. An element's sites are numbered in the structure's order.", "The structure's stability wasn't tested in HSE06.", "The values leave out spin–orbit coupling.", "The remaining notes are on the crystal's structure and ground state.", "The gap in r²SCAN is typically 20 to 30% too narrow, by our tests."], "caution": "Some of these results are doubtful; see the notes after them.", "values": {"electronic_permittivity": 6.94, "refractive_index": 2.64, "principal_refractive_indices": [2.59, 2.643, 2.672], "birefringence": 0.082, "reflectance_below_the_gap": 0.202, "electronic_polarisability_Å3_per_formula_unit": 17.3, "electronic_permittivity_tensor": [[7.14, 0, 0], [0, 6.99, 0], [0, 0, 6.71]], "born_charges_e": [{"site": "Ca", "mean": 2.46, "tensor": [[2.48, 0, 0.21], [0, 2.47, 0], [0.1, 0, 2.43]]}, {"site": "Hf", "mean": 6.35, "tensor": [[6.69, -0.08, -0.72], [-0.31, 6.31, -0.9], [0.89, 1.18, 6.05]]}, {"site": "S1", "mean": -2.92, "tensor": [[-1.66, 0, -0.35], [0, -5.03, 0], [-0.07, 0, -2.07]]}, {"site": "S2", "mean": -2.95, "tensor": [[-3.76, 0.16, 1.63], [0.14, -1.87, 0], [1.53, -0.03, -3.21]]}]}, "structure": {"cell": {"a": 6.999, "b": 9.562, "c": 6.533}, "sites": [["Ca", "4c", 0.0908, 0.25, 0.4681], ["Hf", "4a", 0, 0, 0], ["S", "4c", 0.4672, 0.25, 0.622], ["S", "8d", 0.1911, 0.5616, 0.6841]], "relaxed_in": "r²SCAN", "starting_structure": "a calculated one from the Materials Project"}, "ground_state": {"method": "r²SCAN", "program": "dft", "energy_above_hull_meV_per_atom": 30, "magnetic_order": "none"}, "notes_on_the_results": {"notes": ["The field's k-mesh was a little too coarse. So HSE06's response is corrected by two thirds of the change that r²SCAN shows from that mesh to a converged one, since HSE06's electronic permittivity changed by about that share in our tests. Uncorrected, the mean electronic permittivity is 6.84."]}, "run_times": {"this_property": ["HSE06 single point (20 atoms, 18 k-points): 38 s on 16 vCPUs (AMD EPYC).", "HSE06 DFPT permittivity and Born charges with their ground state (20 atoms, 18 k-points): 21 min on 32 vCPUs (AMD EPYC).", "r²SCAN DFPT permittivity and Born charges with their ground state (20 atoms, 18 k-points): 96 s on 16 vCPUs (AMD EPYC).", "r²SCAN DFPT permittivity and Born charges with their ground state (20 atoms, 36 k-points, further k-points of its own for the field's response): 1.8 min on 16 vCPUs (AMD EPYC).", "Together these used 12 vCPU-hours."]}}